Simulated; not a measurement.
{"series": "addition to dangling bonds, as the site's atoms change (reaction: GeH₂(g) → GeH₂*; crystal: Si; face: (110); cover of the other sites: H; site: two bonded surface atoms)", "what_changes": "the site's atoms", "about": "These values are gathered from the members' own records, and the series may have further members that aren't given here. A pair of members is compared in the methods that have both. The methods disagree on it if two put it in opposite orders, each by more than any stated margin, and it's otherwise too close to tell if one is within that margin. Signs are counted likewise. A percentage is null where the mean size is within the margin. Agreement between methods doesn't show that they're right.", "quantities": [{"quantity": "the largest rise on the whole way from the reactants to the products, any desorption included, in eV", "methods_and_checks": ["Plane-wave PAW DFT on slabs in the DFT code, with no zero-point terms. A learned potential proposed the structures, r²SCAN+rVV10 converged them, and any other method is a single point on those. This sort of step missed our check against measurements. Against the measured activation energy of acetylene's sticking on Si(001), with zero-point terms added and the lowest of our mechanisms, r²SCAN+rVV10 was 0.50 eV too low (311% of its size). On the same structures the error was 0.48 eV (302%) in HSE06-D3(BJ), 0.41 eV (255%) in rev-vdW-DF2, 0.01 eV (6%) in RPBE. An apparent activation energy of sticking is only a rough measure of the saddle's energy from the gas. RPBE has no dispersion term, so can put a state that dispersion binds, as it does a large adsorbed molecule, far too high. The methods' agreement is therefore also counted without it. A value “on a cluster” is a hybrid's on the slab, corrected to the named method on a cluster that is cut from it, and so isn't independent of that hybrid's."], "members": [{"member": "at two bonded surface atoms (bare Ge and bare Ge)", "note": "No saddle was found.", "r²SCAN+rVV10": 0.0}, {"member": "at two bonded surface atoms (bare Si and bare Si)", "note": "No saddle was found.", "r²SCAN+rVV10": 0.0}]}, {"quantity": "the reaction energy, in eV", "methods_and_checks": ["Plane-wave PAW DFT on slabs in the DFT code, with no zero-point terms. A learned potential proposed the structures, r²SCAN+rVV10 converged them, and any other method is a single point on those. This sort of step missed our check against measurements. Against the measured activation energy of acetylene's sticking on Si(001), with zero-point terms added and the lowest of our mechanisms, r²SCAN+rVV10 was 0.50 eV too low (311% of its size). On the same structures the error was 0.48 eV (302%) in HSE06-D3(BJ), 0.41 eV (255%) in rev-vdW-DF2, 0.01 eV (6%) in RPBE. An apparent activation energy of sticking is only a rough measure of the saddle's energy from the gas. RPBE has no dispersion term, so can put a state that dispersion binds, as it does a large adsorbed molecule, far too high. The methods' agreement is therefore also counted without it. A value “on a cluster” is a hybrid's on the slab, corrected to the named method on a cluster that is cut from it, and so isn't independent of that hybrid's."], "members": [{"member": "at two bonded surface atoms (bare Ge and bare Ge)", "r²SCAN+rVV10": -2.4, "CCSD(T) on a cluster": -2.3, "HSE06-D3(BJ)": -2.36, "rev-vdW-DF2": -1.88, "RPBE": -1.43, "ωB97M-V on a cluster": -2.12}, {"member": "at two bonded surface atoms (bare Si and bare Si)", "r²SCAN+rVV10": -2.92, "CCSD(T) on a cluster": -2.69, "HSE06-D3(BJ)": -2.86, "rev-vdW-DF2": -2.46, "RPBE": -2.07, "ωB97M-V on a cluster": -2.58}], "agreement": {"margin": 0.03, "all methods but CCSD(T) on a cluster and RPBE and ωB97M-V on a cluster": {"on_each_member's_sign": {"agree": 2, "disagree": 0}, "on_each_pair's_order": {"agree": 1, "disagree": 0}}, "all methods": {"on_each_member's_sign": {"agree": 2, "disagree": 0}, "on_each_pair's_order": {"agree": 1, "disagree": 0}}, "HSE06-D3(BJ) against r²SCAN+rVV10": {"on_each_member's_sign": {"agree": 2, "disagree": 0}, "on_each_pair's_order": {"agree": 1, "disagree": 0}, "mean_difference": 0.05, "mean_absolute_difference_as_percent_of_the_mean_size": 1.9, "mean_absolute_difference_in_changes_between_members_as_percent_of_their_mean_size": 3.8}, "rev-vdW-DF2 against r²SCAN+rVV10": {"on_each_member's_sign": {"agree": 2, "disagree": 0}, "on_each_pair's_order": {"agree": 1, "disagree": 0}, "mean_difference": 0.49, "mean_absolute_difference_as_percent_of_the_mean_size": 18.4, "mean_absolute_difference_in_changes_between_members_as_percent_of_their_mean_size": 11.5}, "CCSD(T) on a cluster against r²SCAN+rVV10": {"on_each_member's_sign": {"agree": 2, "disagree": 0}, "on_each_pair's_order": {"agree": 1, "disagree": 0}, "mean_difference": 0.165, "mean_absolute_difference_as_percent_of_the_mean_size": 6.2, "mean_absolute_difference_in_changes_between_members_as_percent_of_their_mean_size": 25.0}, "RPBE against r²SCAN+rVV10": {"on_each_member's_sign": {"agree": 2, "disagree": 0}, "on_each_pair's_order": {"agree": 1, "disagree": 0}, "mean_difference": 0.91, "mean_absolute_difference_as_percent_of_the_mean_size": 34.2, "mean_absolute_difference_in_changes_between_members_as_percent_of_their_mean_size": 23.1}, "ωB97M-V on a cluster against r²SCAN+rVV10": {"on_each_member's_sign": {"agree": 2, "disagree": 0}, "on_each_pair's_order": {"agree": 1, "disagree": 0}, "mean_difference": 0.31, "mean_absolute_difference_as_percent_of_the_mean_size": 11.7, "mean_absolute_difference_in_changes_between_members_as_percent_of_their_mean_size": 11.5}}}]}